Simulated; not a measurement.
{"formula": "La5Sn2Se2", "space_group": "Cmce", "property": "Mössbauer parameters", "of": {"nucleus": "119Sn"}, "method": {"name": "r²SCAN+rVV10", "program": "dft", "known_error": "In our tests its isomer shifts missed 27 measured ones by 0.12 mm/s on average, and its splittings were typically a quarter off, and too large for tin(II)."}, "notes": ["The parameters are for atoms at rest. Velocities are for the γ ray of 23.87 keV. The splitting has the sign of eQVzz, for the excited level's tabulated quadrupole moment Q of −132 mb (Stone, IAEA, INDC(NDS)-0833, 2021).", "The isomer shift is against CaSnO₃ or SnO₂, from the density at the nucleus by a straight line that is fitted to the measured shifts of 27 sites. How well it ranks similar crystals hasn't been tested.", "Spin–orbit coupling is left out, which can move the gradients at and beside Sn. In our tests it moved some heavy elements' by next to nothing, and Bi's in Bi₂Se₃ by over half."], "values": {"sites": {"Sn": {"isomer_shift_mm_per_s": 1.88, "quadrupole_splitting_mm_per_s": -1.11, "Vzz_1e21_V_per_m2": 13.1, "asymmetry": 0.38, "Vzz_axis": "towards a neighbouring Sn"}}}, "structure": {"cell": {"a": 15.488, "b": 8.278, "c": 8.416}, "sites": [["La", "4a", 0, 0, 0], ["La", "16g", 0.1439, 0.1728, 0.3373], ["Sn", "8f", 0, 0.1278, 0.6292], ["Se", "8d", 0.197, 0, 0]], "relaxed_in": "r²SCAN+rVV10", "starting_structure": "a guess, made by putting other elements into a known structure and scaling its cell"}, "ground_state": {"method": "r²SCAN+rVV10", "program": "dft", "energy_above_hull_meV_per_atom": 104, "magnetic_order": "none"}, "notes_on_the_results": {"notes": ["By Löwdin's projections, Sn's valence shell holds 1.32 s and 3.00 p electrons, of which the p orbital along the axis of Vzz holds 0.87 electrons, and the two across it 1.06 each on average. These counts move charge from anions to cations, so they compare only between sites with like neighbours, and to about 0.03 electron. In our tests an imbalance of under 0.2 electron followed the gradient poorly. In a few test crystals an s electron was worth about +3.6 mm/s of shift, and a p electron −0.4."]}, "run_times": {"this_property": ["r²SCAN+rVV10 single point with electric field gradients, 2 runs (18 atoms): 14 s (180 k-points) and 20 s (360 k-points) on 16 vCPUs (AMD EPYC).", "r²SCAN+rVV10 single point (18 atoms, 180 k-points): 30 s on 16 vCPUs (AMD EPYC).", "Together these used 17 vCPU-minutes."]}}